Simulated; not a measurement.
{"step": "WOI3* → WI3* + O*", "face": "W(110)", "about": "Part of a network of reactions for the thermal atomic layer deposition of W on itself. The slab was cut from the crystal at rev-vdW-DF2's lattice (a = 3.172 Å), and is 6.7 Å thick, with its lowest 50% of atoms held. In rev-vdW-DF2's tests of this slab with Cl, CO and an adatom, a finer k-mesh than the energies' moved an energy of adsorption by up to 0.04 eV (2.1%), a wider cell (where the site was the same) by 0.010 eV (0.5%), and more held layers by 0.02 eV (0.8%), where the percentages are of those energies' mean size.", "method": "Plane-wave PAW DFT in our DFT code. rev-vdW-DF2 made the structures and vibrations, from starts that learned potentials proposed, and r²SCAN+rVV10, optB88-vdW and RPBE are single points on those structures. optB88-vdW is close kin to rev-vdW-DF2, so their agreement shows little, and RPBE has no dispersion, so it binds large fragments too weakly. A star marks what is adsorbed. Each fragment is alone in its cell on a clean face, where a film that grows is crowded and rough. Energies are electronic, with no zero-point energy unless they say so. The slab is W64, with its lowest 32 atoms held, in a cell of 1.14 nm² by 22.5 Å, with a dipole correction. Its k-mesh is 3×3 for structures and 3×3 for energies, which are extrapolated from a Gaussian smearing of 0.2 eV. Each energy had a search for lower electronic states. rev-vdW-DF2's also tested for a magnet, and the other methods have spin only where it found one. Wavenumbers are with the slab held still, so by the reduced mass the stretch of a bond to one of its atoms is too low, by up to about half where that atom is much the lighter. Reactants and products are each at their lowest found, and apart, from runs that aren't among those timed here. Atoms count as bonded within 1.22 times the sum of their covalent radii plus 0.1 Å, and hollows of different stacking aren't told apart.", "search": "The learned potential PET-MAD began 36 scans and 80 guesses with the bonds half made, and refined the lowest, which it also tried at 24 other places. Another learned potential climbed from 32 copies of the lowest tops. DFT tried 3 of the lowest paths, and a lower one may exist. Moves between sites and conformers are taken to be faster than the step. One calculator jumped between all these structures, which is the likely cause of any warning on its trajectory's energy.", "known_errors": ["Against 15 barriers of small molecules on Ru, Rh, Ir and NiAl, derived from measurements (three are those of functionals that match molecular beams, one of them RPBE), the mean absolute error was 0.41 eV (46% of the mean size) in rev-vdW-DF2, 0.50 (55%) in r²SCAN+rVV10, 0.35 (39%) in optB88-vdW and 0.16 (18%) in RPBE. On average rev-vdW-DF2 put the 7 from the gas 0.56 eV (77%) too low, the 5 splittings on the surface 0.29 eV (31%) too low and the 3 recombinations 0.28 eV (22%) too high. In rev-vdW-DF2, 29 differences between them of over 0.2 eV (0.87 on average) were 58% off, and 86% had the right sign. So rev-vdW-DF2 missed our pass mark (0.2 eV and 25%, with differences under 50% off and 85% right in sign). RPBE met it. Trends between faces are barely tested. No measured case had a halogen, a precursor or a large ligand, or was on Mo or a silicide.", "In all 26 whole reactions that were checked against tabulated enthalpies (of metal halides, carbonyls and RuO₄), all four methods put the way from the gaseous precursor to the film too far uphill, by a mean 1.6 to 1.9 eV a molecule (47% to 57% of the mean size). Their spread doesn't show this error, and how it's shared among the steps is unknown.", "A random 162 steps were searched again on PET-MAD alone, about three times as hard and from another seed. In rev-vdW-DF2 its top was over 0.1 eV lower (about 14% of a typical barrier) in 24, and that much higher in 11. Only 10 of the lower ones were converged saddles that lead to the products, and those were at most 0.5 eV lower.", "As a test of the program alone, VASP made r²SCAN+rVV10 single points on the same structures for 1099 steps of smaller fragments without spin. Its barriers differed from our DFT code's by a mean 0.004 eV (0.6% of their mean size), and by at most 0.03."], "outcome": "The top is a saddle that was converged on DFT's forces, with a negative curvature along its mode. DFT relaxations from its two sides gave the structures before and after it. Those could stop at 0.05 eV/Å, so either may be a shelf and no true minimum.", "top_above_the_reactants_eV": {"rev-vdW-DF2": 0.18, "r²SCAN+rVV10": 0.14, "optB88-vdW": 0.19, "RPBE": 0.28, "range": "0.14 eV, 71% of their mean size (0.05 eV without RPBE)"}, "reaction_energy_eV": {"rev-vdW-DF2": -0.73, "r²SCAN+rVV10": -0.85, "optB88-vdW": -0.77, "RPBE": -1.03, "range": "0.30 eV, 36% of their mean size (0.12 eV without RPBE)", "signs": "agree"}, "rates": {"about": "By transition-state theory, at kT/h over the highest in free energy of the top and the two sides, with no tunnelling, diffusion or count of equivalent paths. Where two fragments meet, a constant is per site, and is to be multiplied by both coverages. The adsorbate's atoms vibrate harmonically on a rigid slab, with imaginary modes and those under 50 cm⁻¹ raised to that, which understates the entropy of what is loosely bound.", "°C": [200, 300, 400], "forward": {"rev-vdW-DF2_zero_point_change_to_the_top_eV": -0.02, "rev-vdW-DF2_prefactor_over_the_top_at_300_°C_per_s": "3.7e+12", "log10_rate_constant_per_s": {"rev-vdW-DF2": [10.9, 11.2, 11.4], "r²SCAN+rVV10": [11.3, 11.6, 11.7], "optB88-vdW": [10.7, 11.1, 11.3], "RPBE": [9.8, 10.3, 10.7], "range": [1.5, 1.3, 1.0], "range_without_RPBE": [0.6, 0.5, 0.4]}}, "backward": {"rev-vdW-DF2_zero_point_change_to_the_top_eV": -0.02, "rev-vdW-DF2_prefactor_over_the_top_at_300_°C_per_s": "3.9e+12", "log10_rate_constant_per_s": {"rev-vdW-DF2": [3.1, 4.8, 5.9], "r²SCAN+rVV10": [2.2, 4.0, 5.3], "optB88-vdW": [2.5, 4.3, 5.5], "RPBE": [-1.2, 1.2, 2.9], "range": [4.3, 3.6, 3.0], "range_without_RPBE": [0.9, 0.8, 0.6]}}}, "in_rev-vdW-DF2": {"apart": {"WOI3*": "W to 3 W; I to 3 W (×2); I to 2 W; O to 1 W", "WI3*": "W to 4 W; I to 3 W (×2)", "O*": "O to 3 W"}, "along_the_path": {"before": {"eV_against_the_top_on_the_structures_mesh": -0.02, "parting_W1–O5_Å": 2.23, "bonded": "W to 4 W; I to 3 W (×2); I to 2 W; O to 3 W"}, "top": {"eV_against_the_top_on_the_structures_mesh": 0.0, "parting_W1–O5_Å": 2.47, "bonded": "W to 3 W; I to 3 W (×3); O to 3 W"}, "after": {"eV_against_the_top_on_the_structures_mesh": -1.25, "parting_W1–O5_Å": 3.69, "bonded": "W to 4 W; I to 3 W (×3); O to 3 W"}}, "at_the_top": {"bonds_to_the_slab_Å": {"W1–W(s)": [2.5, 2.5, 2.7], "I2–W(s)": [2.86, 2.95, 3.16], "I3–W(s)": [2.83, 2.91, 3.0], "I4–W(s)": [2.92, 2.95, 3.28], "O5–W(s)": [2.1, 2.14, 2.18]}, "own_bonds_Å": {"W1–I2": 3.15, "W1–I3": 3.36, "W1–I4": 2.81, "W1–O5": 2.47}, "bader_charge_e": -1.9, "bader_charges_e": {"W1": 0.32, "I2": -0.35, "I3": -0.36, "I4": -0.37, "O5": -1.15}, "work_function_eV": {"clean": 5.02, "with_it": 4.13}, "d_band_centre_of_the_bonded_atoms_when_clean_eV": 0.0, "largest_move_of_a_slab_atom_Å": 0.12, "wavenumbers_cm-1": "25i 40 50 58 62 65 83 98 106 111 136 170 272 342 429", "structure_Å": "W1 0.00 0.00 1.92; I2 -3.08 -0.41 2.48; I3 2.96 1.52 2.40; I4 0.93 -2.57 2.57; O5 -0.95 2.21 1.36; W(s) -0.48 -1.94 0.09; W(s) -1.45 0.61 -0.02; W(s) 1.46 0.57 -0.02; W(s) -3.20 -2.03 0.02; W(s) -4.16 0.61 0.05; W(s) 4.20 0.54 0.04; W(s) 3.17 3.19 0.02; W(s) 0.48 -4.60 0.03; W(s) 2.33 -2.04 0.03; W(s) -2.33 3.21 0.05; W(s) 0.43 3.15 0.09"}}, "notes": ["Past the top further bonds part, to give WI* + 2 I* + O*, so the path doesn't end at the equation's products, and any backward rate follows only from detailed balance."], "doubts": ["Some of these results are doubtful; see the notes after them."], "notes_on_the_results": {"doubts": ["WI3* is 0.40 eV higher in rev-vdW-DF2 in the lowest pose found with no bond past the usual limit."]}, "run_times": ["a search for a fragment's poses with the learned potential PET-MAD (69 atoms): 401 s on 16 vCPUs (Intel Xeon).", "a search for a step's saddles with the learned potential PET-MAD (69 atoms): 1,568 s on 16 vCPUs (AMD EPYC).", "rev-vdW-DF2 search for a saddle and its ends in our DFT code, with the learned potential PET-MAD choosing the steps, 2 runs (69 atoms): 1,289 to 3,879 s each on 16 vCPUs (AMD EPYC).", "rev-vdW-DF2 relaxation of a slab in our DFT code (64 atoms): 78 s on 16 vCPUs (Intel Xeon).", "rev-vdW-DF2 single point on a slab in our DFT code, with a search for lower electronic states, 3 runs (64 to 69 atoms): 35 to 484 s each on 16 vCPUs (AMD EPYC, Intel Xeon).", "r²SCAN+rVV10 single point on a slab in our DFT code, with a search for lower electronic states, 2 runs (64 to 69 atoms): 196 to 277 s each on 16 vCPUs (Intel Xeon).", "optB88-vdW single point on a slab in our DFT code, with a search for lower electronic states, 2 runs (64 to 69 atoms): 47 to 75 s each on 16 vCPUs (AMD EPYC).", "RPBE single point on a slab in our DFT code, with a search for lower electronic states, 2 runs (64 to 69 atoms): 33 to 36 s each on 16 vCPUs (AMD EPYC).", "searches for saddles and their ends with a learned potential, and not DFT (69 atoms): 24 s on one shared H100.", "rev-vdW-DF2 force constants of an adsorbate by finite differences in our DFT code (69 atoms): 1,036 s on 16 vCPUs (AMD EPYC)."]}